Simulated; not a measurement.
{"formula": "Ta2PtS5", "space_group": "Cmcm", "property": "electric field gradients and quadrupole couplings", "method": {"name": "r²SCAN+rVV10", "program": "dft", "known_error": "In our tests on 74 crystals, 83 quadrupole couplings of various elements lay typically 10% from the measured ones, and within 25% four times in five, though small ones can be far off."}, "notes": ["The gradients are for atoms at rest. Vzz is the tensor's principal value of largest size. A coupling is the size of eQVzz/h, for the isotope's tabulated quadrupole moment Q (Stone, IAEA, INDC(NDS)-0833, 2021). A site's number counts its element's sites in the structure's order.", "Spin–orbit coupling is left out, which can move the gradients at and beside Pt and Ta. In our tests it moved some heavy elements' by next to nothing, and Bi's in Bi₂Se₃ by over half."], "caution": "Some of these results are doubtful; see the notes after them.", "structure": {"cell": {"a": 3.474, "b": 12.43, "c": 15.26}, "sites": [["Pt", "4c", 0, 0.182, 0.25], ["Ta", "8f", 0, 0.2865, 0.6081], ["S", "4c", 0, 0.8171, 0.25], ["S", "8f", 0, 0.0744, 0.1218], ["S", "8f", 0, 0.3414, 0.0528]], "relaxed_in": "r²SCAN+rVV10", "starting_structure": "a guess, made by putting other elements into another crystal's structure, and relaxing or resizing it with learned potentials"}, "values": {"sites": {"Pt": {"Vzz_1e21_V_per_m2": null}, "Ta": {"Vzz_1e21_V_per_m2": 4.63, "asymmetry": 0.65, "isotope": "181Ta", "quadrupole_coupling_size_MHz": 355, "highest_NQR_line_MHz": 72.7}, "S1": {"Vzz_1e21_V_per_m2": 5.88, "asymmetry": 0.76, "Vzz_axis": "along a", "isotope": "33S", "quadrupole_coupling_size_MHz": 9.87, "highest_NQR_line_MHz": 5.39}, "S2": {"Vzz_1e21_V_per_m2": 9.22, "asymmetry": 0.33, "Vzz_axis": "at 19° to its shortest bond (to Pt)", "isotope": "33S", "quadrupole_coupling_size_MHz": 15.5, "highest_NQR_line_MHz": 7.88}, "S3": {"Vzz_1e21_V_per_m2": -2.83, "asymmetry": 0.03, "Vzz_axis": "at 66° to its shortest bond (to Ta)", "isotope": "33S", "quadrupole_coupling_size_MHz": 4.75, "highest_NQR_line_MHz": 2.37}}}, "ground_state": {"method": "r²SCAN+rVV10", "program": "dft", "energy_above_hull_meV_per_atom": 104, "magnetic_order": "none"}, "notes_on_the_results": {"notes": ["In 10²¹ V/m², Vzz comes out as +8.74 (asymmetry 0.04) at Pt. That isn't given as a value, since it's what is left of large parts that cancel, on which our codes have disagreed.", "By Löwdin's projections, S1's p orbital along the axis of Vzz holds 1.39 electrons, and the two across it 1.51 each on average; S2's p orbital along the axis of Vzz holds 1.38 electrons, and the two across it 1.52 each on average; S3's p orbital along the axis of Vzz holds 1.58 electrons, and the two across it 1.49 each on average. These counts move charge from anions to cations, so they compare only between sites with like neighbours, and to about 0.03 electron. In our tests an imbalance of under 0.2 electron followed the gradient poorly.", "At Ta, a coarser mesh of k-points may change the gradient by up to a quarter, or by 0.04 × 10²¹ V/m² where it is small.", "The remaining notes are on the crystal's structure and ground state.", "The ground state's bands, in r²SCAN+rVV10, touch or overlap only slightly, and that functional can close a real gap."]}, "run_times": {"this_property": ["r²SCAN+rVV10 single point with electric field gradients, 2 runs (16 atoms): 13 s (324 k-points) and 27 s (648 k-points) on 16 vCPUs (AMD EPYC).", "r²SCAN+rVV10 single point (16 atoms, 324 k-points): 16 s on 16 vCPUs (AMD EPYC).", "Together these used 15 vCPU-minutes."]}}